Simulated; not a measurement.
{"formula": "YNi4Cu", "space_group": "Cmmm", "property": "magnetic moments under pressure", "method": {"name": "r²SCAN, from cells of slightly less and more volume with the shape and atoms relaxed, at 0 K", "program": "dft", "known_error": "In our tests of r²SCAN on three strongly magnetic metals, the net moment's fall with pressure was within 12% of the measured one in two of them, but three times too small in YFe₂, and in 29 crystals whose d ln m/d ln V was 1 or more, another meta-GGA found no magnetic order in half, and typically differed by a factor of two in the rest."}, "caution": "The crystal's structure or ground state is in some doubt; see the notes after the results.", "values": {"log_moment_slope_with_log_volume": 3.32, "hydrostatic_bulk_modulus_GPa": 155}, "structure": {"cell": {"a": 4.819, "b": 8.496, "c": 3.941}, "sites": [["Y", "2a", 0, 0, 0], ["Ni", "4f", 0.25, 0.25, 0.5], ["Ni", "4i", 0, 0.3259, 0], ["Cu", "2c", 0.5, 0, 0.5]], "relaxed_in": "r²SCAN", "starting_structure": "a guess, made by putting other elements into another crystal's structure, and relaxing or resizing it with learned potentials"}, "ground_state": {"method": "r²SCAN", "program": "dft", "energy_above_hull_meV_per_atom": 13, "magnetic_order": "ferromagnetic", "kind_of_order_is_decided_in_this_method": false}, "notes_on_the_results": {"notes": ["With 2% less and more volume (steps of 0.02 in ln V), and the shape and atoms relaxed, in the same magnetic order, the pressure changes by +3.24 and −2.96 GPa, which is a bulk modulus of 155 GPa. Each 1% of volume changes a by 0.33%, b by 0.39% and c by 0.28%.", "The integral of the spin density's size, which is 0.22 μB per atom, changes by −7.12% when squeezed and by +6.18% when stretched, so d ln m/d ln V is 3.32. The net moment changes by −0.055 and +0.046 μB per formula unit.", "The remaining notes are on the crystal's structure and ground state.", "Another structure of this formula, one built by analogy with a form of TbNi₄Cu, in space group P-6m2, lies 11 meV per atom below the crystal.", "The magnetic order is undecided, since the lowest states are too close to rank with confidence. DFT often gives a metal weak moments that the real one lacks, so this one's may not be real."]}, "run_times": {"this_property": ["r²SCAN relaxation in a fixed cell, 6 runs (6 atoms, 1,100 k-points, spin-polarised): from 13 s to 36 s (both of those: 3 steps) on 16 vCPUs, summing to 2.2 min."]}}